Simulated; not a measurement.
{"formula": "Gd2CuO4", "space_group": "Cmce", "property": "band gap and magnetic moments under pressure", "method": {"name": "r²SCAN, from cells of slightly less and more volume with the shape and atoms relaxed, at 0 K", "program": "dft", "known_error": "In our tests of r²SCAN on nine mostly stiff crystals without moments, the gap's dE/d ln V was on average 1.0 eV from the measured one and its dE/dP 7 meV per GPa, though a soft crystal's error per GPa can be many times that, and those tests say nothing of a magnet's slopes."}, "notes": ["The remaining notes are on the crystal's structure and ground state.", "r²SCAN can choose the wrong magnetic order, or give one to a crystal that really has none."], "caution": "Some of these results are doubtful; see the notes after them.", "values": {"gap_slope_with_pressure_meV_per_GPa": null, "gap_slope_with_log_volume_eV": null, "least_direct_gap_slope_with_log_volume_eV": null, "log_moment_slope_with_log_volume": 0.04, "hydrostatic_bulk_modulus_GPa": 128}, "structure": {"cell": {"a": 11.949, "b": 5.494, "c": 5.493}, "sites": [["Gd", "8d", 0.3487, 0, 0], ["Cu", "4a", 0, 0, 0], ["O", "8e", 0.25, 0.2428, 0.25], ["O", "8f", 0, 0.2193, 0.7198]], "relaxed_in": "r²SCAN", "starting_structure": "a calculated one from the Open Quantum Materials Database"}, "ground_state": {"method": "r²SCAN", "program": "dft", "energy_above_hull_meV_per_atom": 0, "band_gap_eV": 0.52, "magnetic_order": "antiferromagnetic"}, "notes_on_the_results": {"notes": ["With 2% less and more volume (steps of 0.02 in ln V), and the shape and atoms relaxed, in the same magnetic order, the pressure changes by +2.61 and −2.52 GPa, which is a bulk modulus of 128 GPa. Each 1% of volume changes a by 0.50%, b by 0.26% and c by 0.25%.", "The r²SCAN gap changes by −70 meV when squeezed and by +58 meV when stretched. Those make no single slope. The squeezed side alone gives a dE/d ln V of 3.48 eV and the stretched side 2.90, and neither counts as a result.", "The least direct gap changes by −54 meV when squeezed and by +42 meV when stretched. Those make no single slope. The squeezed side alone gives a dE/d ln V of 2.70 eV and the stretched side 2.11, and neither counts as a result.", "The integral of the spin density's size, which is 2.11 μB per atom, changes by −0.09% when squeezed and by +0.09% when stretched, so d ln m/d ln V is 0.04.", "The remaining notes are on the crystal's structure and ground state.", "Without a U, the gap in r²SCAN of a compound with moments on an open d shell can be several times too narrow."]}, "run_times": {"this_property": ["r²SCAN relaxation in a fixed cell, 6 runs (14 atoms, 200 k-points, spin-polarised): from 59 s (4 steps) to 94 s (6 steps) on 16 vCPUs (AMD EPYC), summing to 6.8 min.", "r²SCAN single point with band energies, 3 runs (14 atoms, 200 k-points, bands at 69 k-points, spin-polarised): 25 to 30 s each on 16 vCPUs (AMD EPYC), summing to 85 s.", "Together these used 2.2 vCPU-hours."]}}